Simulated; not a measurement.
{"formula": "TiFeIrGa", "space_group": "F-43m", "property": "lattice thermal conductivity", "of": {"temperature_K": 600}, "method": {"name": "the phonons' Boltzmann equation with three-phonon, four-phonon and isotope scattering but none by spins, and wave-like tunnelling between branches, on forces from r²SCAN", "program": "The DFT code, phono3py 4.13 and FourPhonon 1.3, with our own scripts for the force constants", "known_error": "In our test of r²SCAN near 300 K on 44 crystals that are bonded in three dimensions, it lay typically 13% above single crystals' measured values and 50% above polycrystals', and one in ten was off by a factor of 2. None of those was a metal or a magnet, or held hydrogen."}, "notes": ["The crystal is taken as perfectly ordered, and any mixing of its elements on one kind of site, as in a solid solution, would usually lower the conductivity, and greatly if their masses differ widely.", "The conductivity is a mean over directions, for the perfect lattice as it is at 0 K, whether or not that survives to this temperature.", "The force constants were fitted to the forces in 62 randomly displaced supercells, without the long-range forces of Born charges, for which the crystal's gap in r²SCAN is too narrow.", "The strongest bonds set the cubic forces' share, which says little of a loosely held atom.", "The carriers' medians are weighted by the heat that each mode carries, and that of the free path needn't be the product of the other two. These medians follow whichever modes still carry the heat, so more scattering can raise them.", "Branches are counted from the lowest at each wavevector.", "The phonons' mesh has 3,375 wavevectors, and a listed mode's share of the heat is that of all its equivalent wavevectors together. The modes nearest Γ also stand for the longer waves that the mesh misses, so their shares, and those of the lowest frequencies, depend on the mesh.", "Tunnelling between branches is in the conductivity, and is left out of the shares of the heat and of the medians.", "The grains' walls are taken to scatter every phonon.", "The heat capacity and the diffusivity too are the vibrations' alone.", "Wavevectors q are in the reciprocal axes of the conventional cell.", "The values leave out spin–orbit coupling.", "The remaining notes are on the crystal's structure and ground state.", "r²SCAN puts the magnetic metals Cr, Fe and Co too low in energy beside many of their compounds, so one that has been made can seem unstable, most of all where that element is among its competing phases.", "The ground state's two gaps alone don't show whether spin–orbit coupling has inverted the bands.", "r²SCAN can choose the wrong magnetic order, or give one to a crystal that really has none."], "caution": "The crystal's structure or ground state is in some doubt; see the notes after the results.", "values": {"conductivity_W_per_m_K": 7.6, "isotopically_pure_conductivity_W_per_m_K": 7.8, "conductivity_in_100_nm_grains_W_per_m_K": 5.7, "frequency_below_which_heat_is_carried_in_100_nm_grains_cm-1": {"50%": 96, "90%": 222}, "percent_of_heat_by_the_lowest_three_branches_in_100_nm_grains": 80, "lattice_thermal_diffusivity_mm2_per_s": 2.5, "isochoric_heat_capacity_MJ_per_m3_K": 3.05, "heat_carriers": {"median_free_path_nm": 27, "median_speed_km_per_s": 2.7, "median_lifetime_ps": 8.4, "percent_of_heat_capacity_that_carries_half_the_heat": 2.0}, "frequency_below_which_heat_is_carried_cm-1": {"50%": 87, "90%": 196}, "percent_of_heat_by_frequency_cm-1": {"0 to 50": 21, "50 to 100": 43, "100 to 150": 20, "150 to 200": 6, "200 to 250": 4, "250 to 300": 2, "over 300": 3}, "percent_of_heat_by_branch": {"1": 27, "2": 25, "3": 33, "4": 2, "5": 3, "6": 2, "7 to 12": 8}, "modes_that_carry_the_most_heat": [{"branch": 3, "at": "q = (1/15, 1/15, 1/15)", "equivalent_wavevectors": 8, "frequency_cm-1": 37, "speed_km_per_s": 5.6, "lifetime_ps": 27, "percent_of_heat": 3.8}, {"branch": 2, "at": "q = (1/15, 1/15, 1/15)", "equivalent_wavevectors": 8, "frequency_cm-1": 20, "speed_km_per_s": 3.0, "lifetime_ps": 74, "percent_of_heat": 3.1}, {"branch": 1, "at": "q = (1/15, 1/15, 1/15)", "equivalent_wavevectors": 8, "frequency_cm-1": 20, "speed_km_per_s": 3.0, "lifetime_ps": 74, "percent_of_heat": 3.1}, {"branch": 3, "at": "q = (1/5, 1/15, 1/15)", "equivalent_wavevectors": 24, "frequency_cm-1": 67, "speed_km_per_s": 5.1, "lifetime_ps": 12, "percent_of_heat": 3.0}, {"branch": 3, "at": "q = (1/5, 1/5, 1/15)", "equivalent_wavevectors": 24, "frequency_cm-1": 88, "speed_km_per_s": 4.7, "lifetime_ps": 12, "percent_of_heat": 2.2}, {"branch": 3, "at": "q = (2/15, 0, 0)", "equivalent_wavevectors": 6, "frequency_cm-1": 40, "speed_km_per_s": 5.2, "lifetime_ps": 26, "percent_of_heat": 2.2}, {"branch": 3, "at": "q = (2/15, 2/15, 0)", "equivalent_wavevectors": 12, "frequency_cm-1": 59, "speed_km_per_s": 5.3, "lifetime_ps": 15, "percent_of_heat": 2.2}, {"branch": 3, "at": "q = (4/15, 2/15, 0)", "equivalent_wavevectors": 24, "frequency_cm-1": 88, "speed_km_per_s": 4.6, "lifetime_ps": 12, "percent_of_heat": 2.2}], "heat_capacity_weighted_anharmonic_linewidth_percent_of_frequency": 0.82, "cubic_forces_at_classical_thermal_displacements_percent_of_harmonic": 17, "four_phonon_percent_of_heat_carrying_phonons_scattering": 7, "tunnelling_percent_of_conductivity": 1}, "structure": {"cell": {"a": 5.968}, "sites": [["Ti", "4a", 0, 0, 0], ["Fe", "4c", 0.25, 0.25, 0.25], ["Ir", "4d", 0.75, 0.75, 0.75], ["Ga", "4b", 0.5, 0.5, 0.5]], "relaxed_in": "r²SCAN", "starting_structure": "a calculated one from the Alexandria database"}, "ground_state": {"method": "r²SCAN", "program": "dft", "energy_above_hull_meV_per_atom": 46, "magnetic_order": "antiferromagnetic"}, "notes_on_the_results": {"notes": ["The forces are those of the antiferromagnetic state that was calculated, at 0 K. Its spins then have less symmetry than the crystal, so the fit averages the force constants over their domains, and misses the harmonic forces by 1.3%. Heat that the spins carry is left out, and so is their scattering of phonons. That scattering would lower the lattice's part, above all where the spins are disordered. In our test at 300 K, MnF₂, MnO and MnTe, and NiO and Fe₂O₃ with a U, came out at 0.7 to 1.4 times their measured conductivities, but Cr₂O₃ at 3.4 times.", "The conductivity would be 9% higher without four-phonon scattering, and 2% lower in the relaxation-time approximation.", "Our own correction for the longest sound waves, which phono3py's mesh samples poorly, gives 7% of the conductivity.", "By the fitted force constants, the lowest optical mode at Γ is 204 cm⁻¹, with 53% of its kinetic energy on Ga and 39% on Ir; and the lowest mode of the waves that double the cell, at L, is 106 cm⁻¹, moving the atoms mostly across the wavevector, with 79% of its kinetic energy on Ir and 14% on Ga. A mode can be low because its atoms are heavy, so these shares needn't show which atom is held most loosely.", "A separate calculation of its harmonic spectrum, by frozen waves, found no imaginary mode at its own wavevectors.", "The remaining notes are on the crystal's structure and ground state.", "Calculated moments can open a gap as narrow as this crystal's in one that is really a metal, as r²SCAN's do in TaSe₂, though a real gap may also be wider."]}, "run_times": {"this_property": ["Drawing of randomly displaced supercells: 1 s on 4 vCPUs (AMD EPYC).", "r²SCAN single point, 66 runs (spin-polarised): from 43 s (24 atoms, 54 k-points) to 3.6 min (40 atoms, 80 k-points) on 16 vCPUs, summing to 94 min.", "phono3py and FourPhonon, phonon Boltzmann transport with three-phonon scattering and randomly sampled four-phonon processes, after a fit of force constants to given forces (4 atoms, 3,375 three-phonon q-points): 2.1 min on 16 vCPUs (AMD EPYC).", "Together these used 26 vCPU-hours."]}}